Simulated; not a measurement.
{"guest": "Ti", "face": "Mo(321)", "about": "Ti in place of Mo, from the face inwards. That bears on whether it gathers at the face of a growing film of Mo, or is buried in it. The face was cut from the crystal with a = 3.15 Å. It has narrow (110) terraces, between close-packed steps.", "method": "Plane-wave PAW DFT in VASP 6.6.1, with its usual datasets at 450 eV. rev-vdW-DF2 made the structures, from the proposals of the learned potential PET-MAD. RPBE, BEEF-vdW and r²SCAN+rVV10 are single points on those, with all lengths scaled to each one's own lattice. The face is an ideal one, in a small cell with no other defect, and energies are electronic unless they say otherwise. The slab is Mo39, 9.9 Å thick with its lowest 12 atoms held, in a cell of 0.56 nm² by 23.6 Å. Its k-mesh is 3×3 for structures and 4×5 shifted for energies, which are extrapolated from a Gaussian smearing of 0.2 eV, and have a dipole correction. The slab's runs have no spin, and each state was tested for a magnet from one start in rev-vdW-DF2. Against rev-vdW-DF2's, lengths are +0.9% in RPBE, +0.6% in BEEF-vdW, +0.0% in r²SCAN+rVV10. The guest is counted from solid Ti, and the atom that it replaces from solid Mo.", "search": "One Mo atom was replaced in each of 4 of its planes. At each site, PET-MAD relaxed 32 starts up to 1.5 Å off the site, and DFT the lowest one or two that stayed within 2.4 Å of it and left the other atoms on theirs. Any structure in which whole planes of the film had slid was set aside, even if lower, since these values are for the unfaulted film. The guest may be lower between the atoms, on top of the face, or where a neighbour has filled the site, none of which is sought here, and nor is any barrier.", "known_errors": ["Our check against measurements, mostly quoted ones, had only lone atoms in pure metals, with no halogen and only two on a lattice site. It added the interstitials' zero-point energies. For the deepest H's energy against the enthalpy of solution in the bulk, in 14 cases (H), rev-vdW-DF2 was off by a mean 0.11 eV (24% of their mean size), and by 21% in the changes between them, which met our mark. The first figure is 42% in RPBE, 52% in BEEF-vdW and 23% in r²SCAN+rVV10. For the face's state against the deepest, beside the enthalpy of segregation, in 15 cases (C, S, Si and H), rev-vdW-DF2 was off by a mean 0.29 eV (23% of their mean size), and by 56% in the changes between them, which missed our mark. The first figure is 25% in RPBE, 25% in BEEF-vdW and 30% in r²SCAN+rVV10. Those on a lattice site were off by 0.70 eV (50%) and 0.75 eV (79%), against measurements that we had marked beforehand as weak.", "In random samples, the differences between a case's states and tops moved by a mean 0.01 eV (1% of their mean size) and at most 0.10 eV, in 174 cases, with two more k-points each way in rev-vdW-DF2. Lone atoms' formation energies then moved by a mean 0.01 eV (1% of their mean size) and at most 0.14 eV, in 171 cases. The Bader charges' grid wasn't tested.", "Our DFT code, a second code with its own datasets, differed on the energies between states and tops by a mean 0.02 eV (1% of their mean size) and at most 0.14 eV, in 122 cases, and in r²SCAN+rVV10 by a mean 0.02 eV (1% of their mean size) and at most 0.15 eV, in 122 cases. It didn't repeat the formation energies.", "On lattice sites, a larger slab moved those differences in rev-vdW-DF2 by a mean 0.11 eV (13% of their mean size) and at most 0.53 eV, in 18 cases, and the formation energies by a mean 0.09 eV (5% of their mean size) and at most 0.59 eV, in 20 cases.", "Between the atoms, a larger slab moved those differences in rev-vdW-DF2 by a mean 0.08 eV (4% of their mean size) and at most 0.37 eV, in 9 cases, and the formation energies by a mean 0.05 eV (4% of their mean size) and at most 0.20 eV, in 9 cases.", "With three times the starts, on the same potential, 1 of 119 states and 1 of 15 tops were new or over 0.05 eV lower."], "sites": [{"site_under_the_outermost_atoms_Å": 0.0, "the_guest_lies": "in the site", "formation_energy_eV": {"rev-vdW-DF2": -0.92, "RPBE": -0.8, "BEEF-vdW": -0.85, "r²SCAN+rVV10": -0.91, "range": "0.12 eV, 14% of their mean size", "signs": "agree"}, "energy_over_that_at_4.0_Å_eV": {"rev-vdW-DF2": -0.07, "RPBE": -0.01, "BEEF-vdW": -0.03, "r²SCAN+rVV10": -0.05, "range": "0.06 eV, of values near zero", "signs": "too near zero to tell"}, "in_rev-vdW-DF2": {"move_off_the_site_Å": 0.09, "height_over_the_clean_face's_outermost_atoms_Å": 0.09, "nearest_neighbours_Å": {"Mo": [2.62, 2.69, 2.73, 2.74, 2.77, 3.06, 3.06, 3.13]}, "bader_charge_e": 0.79, "largest_move_of_a_film_atom_Å": 0.03, "it_and_its_neighbours_Å": "Ti 0.00 0.00 0.09; Mo -0.86 -0.47 -2.34; Mo 0.95 1.97 -1.48; Mo 0.90 -2.44 -0.74; Mo -2.74 -0.02 -0.01; Mo 2.77 -0.02 -0.02; Mo -1.79 1.95 -1.46; Mo 1.85 -0.46 -2.31; Mo -1.82 -2.40 -0.73"}}, {"site_under_the_outermost_atoms_Å": 0.7, "the_guest_lies": "in the site", "formation_energy_eV": {"rev-vdW-DF2": -0.98, "RPBE": -0.89, "BEEF-vdW": -0.92, "r²SCAN+rVV10": -1.0, "range": "0.11 eV, 12% of their mean size", "signs": "agree"}, "energy_over_that_at_4.0_Å_eV": {"rev-vdW-DF2": -0.12, "RPBE": -0.1, "BEEF-vdW": -0.11, "r²SCAN+rVV10": -0.13, "range": "0.03 eV, 26% of their mean size", "signs": "agree"}, "in_rev-vdW-DF2": {"move_off_the_site_Å": 0.1, "height_over_the_clean_face's_outermost_atoms_Å": -0.64, "nearest_neighbours_Å": {"Mo": [2.69, 2.71, 2.73, 2.76, 2.77, 2.77, 3.08, 3.1, 3.11, 3.16]}, "bader_charge_e": 0.95, "largest_move_of_a_film_atom_Å": 0.05, "it_and_its_neighbours_Å": "Ti 0.00 0.00 -0.64; Mo -0.83 -0.46 -3.16; Mo -0.87 2.48 0.01; Mo 0.97 -2.40 -1.49; Mo -2.75 0.03 -0.76; Mo 2.77 0.02 -0.75; Mo 0.98 1.97 -2.33; Mo -1.77 -2.37 -1.48; Mo 1.84 2.41 -0.02; Mo -1.73 1.97 -2.32; Mo 1.88 -0.45 -3.14"}}, {"site_under_the_outermost_atoms_Å": 2.3, "the_guest_lies": "in the site", "formation_energy_eV": {"rev-vdW-DF2": -0.95, "RPBE": -0.87, "BEEF-vdW": -0.91, "r²SCAN+rVV10": -0.96, "range": "0.09 eV, 10% of their mean size", "signs": "agree"}, "energy_over_that_at_4.0_Å_eV": {"rev-vdW-DF2": -0.1, "RPBE": -0.08, "BEEF-vdW": -0.1, "r²SCAN+rVV10": -0.1, "range": "0.02 eV, of values near zero", "signs": "agree"}, "in_rev-vdW-DF2": {"move_off_the_site_Å": 0.02, "height_over_the_clean_face's_outermost_atoms_Å": -2.34, "nearest_neighbours_Å": {"Mo": [2.57, 2.73, 2.73, 2.73, 2.73, 2.73, 2.74, 2.75, 2.98, 3.05, 3.12, 3.13, 3.13]}, "bader_charge_e": 1.06, "largest_move_of_a_film_atom_Å": 0.06, "it_and_its_neighbours_Å": "Ti 0.00 0.00 -2.34; Mo 0.92 0.45 0.01; Mo 0.91 -2.44 -3.16; Mo -0.93 -0.49 -4.86; Mo -0.99 -1.97 -0.74; Mo 0.91 1.95 -4.02; Mo 2.73 0.00 -2.34; Mo -0.94 2.41 -1.46; Mo -2.75 0.00 -2.33; Mo -1.84 0.43 -0.04; Mo 1.73 -1.95 -0.76; Mo 1.78 2.40 -1.46; Mo 1.80 -0.48 -4.86; Mo -1.81 -2.43 -3.15"}}, {"site_under_the_outermost_atoms_Å": 4.0, "the_guest_lies": "in the site", "formation_energy_eV": {"rev-vdW-DF2": -0.85, "RPBE": -0.79, "BEEF-vdW": -0.82, "r²SCAN+rVV10": -0.87, "range": "0.08 eV, 10% of their mean size", "signs": "agree"}, "in_rev-vdW-DF2": {"move_off_the_site_Å": 0.01, "height_over_the_clean_face's_outermost_atoms_Å": -4.01, "nearest_neighbours_Å": {"Mo": [2.72, 2.73, 2.73, 2.74, 2.74, 2.74, 2.76, 2.77, 3.14, 3.15, 3.15, 3.15, 3.15, 3.17]}, "bader_charge_e": 1.04, "largest_move_of_a_film_atom_Å": 0.03, "it_and_its_neighbours_Å": "Ti 0.00 0.00 -4.01; Mo 0.89 1.93 -5.70; Mo -0.90 2.42 -3.15; Mo -0.91 -1.95 -2.33; Mo 0.90 -2.44 -4.86; Mo -2.74 0.00 -4.01; Mo 2.74 0.00 -4.00; Mo 0.89 0.48 -1.45; Mo -0.94 -0.49 -6.57; Mo 1.82 2.41 -3.16; Mo -1.83 -2.42 -4.86; Mo 1.78 -0.49 -6.56; Mo 1.82 -1.95 -2.34; Mo -1.84 1.93 -5.69; Mo -1.83 0.48 -1.47"}}], "run_times": ["rev-vdW-DF2 single points on a crystal at several volumes in VASP, 2 runs (1 to 2 atoms): 353 to 539 s each on 16 vCPUs (AMD EPYC).", "RPBE single points on a crystal at several volumes in VASP, 2 runs (1 to 2 atoms): 25 to 63 s each on 16 vCPUs (AMD EPYC).", "BEEF-vdW single points on a crystal at several volumes in VASP, 2 runs (1 to 2 atoms): 420 to 542 s each on 16 vCPUs (AMD EPYC).", "r²SCAN+rVV10 single points on a crystal at several volumes in VASP, 2 runs (1 to 2 atoms): 94 to 160 s each on 16 vCPUs (AMD EPYC).", "a search with the learned potential PET-MAD, 5 runs (39 atoms): 28 to 49 s each on 16 vCPUs (AMD EPYC).", "rev-vdW-DF2 relaxation of a slab in VASP, with the learned potential PET-MAD choosing the steps, 6 runs (39 atoms): 633 to 926 s each on 16 vCPUs (AMD EPYC, Intel Xeon).", "rev-vdW-DF2 single point on a slab in VASP, with Bader's charges by critic2, 5 runs (39 atoms): 376 to 820 s each on 16 vCPUs (AMD EPYC, Intel Xeon).", "RPBE, BEEF-vdW and r²SCAN+rVV10 single points on a slab in VASP, 5 runs (39 atoms): 2,093 to 3,435 s each on 16 vCPUs (AMD EPYC, Intel Xeon).", "rev-vdW-DF2 test for spin in VASP, 5 runs (39 atoms): 743 to 1,709 s each on 16 vCPUs (AMD EPYC)."]}